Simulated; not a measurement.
{"formula": "Ca3Mn5Cl16", "space_group": "Cm", "property": "orbital make-up of the electronic states", "method": {"name": "r²SCAN+U+rVV10 (U = 1.7 eV on Mn), with Löwdin's projections of the states", "program": "our DFT code", "known_error": "In our tests on eleven compounds of Cr to Ni, VASP's U, which acts on other orbitals than our DFT code's, gave the d states 1 to 9 points more of the valence edge, in one made the lowest empty state another band's, and moved the d states' centre up by up to 0.4 eV and the anion's p down by up to 0.6 in the five where those were compared, while another choice of orbitals often changes a share by 10 to 60% of itself."}, "notes": ["Our DFT code projects the states on free atoms' orbitals, made orthogonal by Löwdin's method, and our own script averages over energy, so counts and shares are approximate.", "A shell's centre is the mean energy of the middle 80% of its filled states, over all its element's atoms, and its marks are the means around their 10% and 90% points. Its count includes its share of the bonds, so a formally empty shell has one too.", "Energies are from the valence-band top, and states are counted down to −12 eV, or −17 for Cl 3p. A shell may have gaps between its marks, so its centre is a mean and needn't be a level. Weight in a distant band can pull a mark far out, and the centre too.", "The U lowers the filled states of the shell that it acts on and raises the empty ones, so these figures depend on its size.", "The shares of the highest filled and the lowest empty state are means over any states that are degenerate with them. Those within 0.3 eV can differ, since a flatter band nearby can outweigh that state.", "The rest of the states lies in shells that aren't named, such as most elements' outer s, or in no orbital, as between the atoms. Most metals' empty p shells aren't projected on, so their neighbours' counts and shares take in part of that weight.", "The empty d shell of Ca is projected on for the shares, and not for the counts.", "The d shell of Ca is wide enough to take in part of the neighbours' states, so its weight in the filled states can be too high.", "The remaining notes are on the crystal's structure and ground state.", "In our tests on five chlorides and bromides, the gap in r²SCAN with a U was up to 1.5 eV too narrow.", "r²SCAN+U+rVV10 can choose the wrong magnetic order, or give one to a crystal that really has none."], "values": {"filled_shells": {"Mn 3d": {"electrons_per_atom": 5.2, "centre_eV": -2.67, "lower_mark_eV": -3.9, "upper_mark_eV": -0.5}, "Cl 3p": {"electrons_per_atom": 5.7, "centre_eV": -2.19, "lower_mark_eV": -3.7, "upper_mark_eV": -0.9}}, "shares_within_0.3_eV_of_the_valence_band_top_percent": {"Cl 3p": 64, "Mn 3d": 34, "Ca 3d": 1, "the rest": 2}, "shares_within_0.3_eV_of_the_conduction_band_bottom_percent": {"Mn 3d": 81, "Ca 3d": 7, "Cl 3p": 2, "the rest": 9}, "shares_of_the_highest_filled_state_percent": {"Cl 3p": 65, "Mn 3d": 34, "the rest": 1}, "shares_of_the_lowest_empty_state_percent": {"Mn 3d": 82, "Ca 3d": 5, "Cl 3p": 1, "the rest": 12}, "other_spins_edge_below_the_valence_band_top_eV": 0.1, "other_spins_edge_above_the_conduction_band_bottom_eV": 0.13, "top_and_bottom_have_opposite_spins": true}, "structure": {"cell": {"a": 13.286, "b": 7.657, "c": 11.695, "beta": 91.01}, "sites": [["Ca", "2a", 0, 0, 0], ["Ca", "4b", 0.0837, 0.2514, 0.4994], ["Mn", "2a", 0.337, 0, 0.5021], ["Mn", "2a", 0.4986, 0, 0.7699], ["Mn", "2a", 0.8299, 0, 0.2636], ["Mn", "4b", 0.2524, 0.2525, 0.9993], ["Cl", "2a", 0.1789, 0, 0.1142], ["Cl", "2a", 0.1793, 0, 0.6199], ["Cl", "2a", 0.3357, 0, 0.8866], ["Cl", "2a", 0.4887, 0, 0.3748], ["Cl", "2a", 0.6544, 0, 0.6407], ["Cl", "2a", 0.6801, 0, 0.127], ["Cl", "2a", 0.8237, 0, 0.8793], ["Cl", "2a", 0.9967, 0, 0.3704], ["Cl", "4b", 0.0889, 0.258, 0.8805], ["Cl", "4b", 0.258, 0.2506, 0.3819], ["Cl", "4b", 0.4038, 0.2643, 0.1323], ["Cl", "4b", 0.4189, 0.2263, 0.6356]], "relaxed_in": "r²SCAN+U+rVV10 (U = 1.7 eV on Mn)", "starting_structure": "a calculated one from the Alexandria database"}, "ground_state": {"method": "r²SCAN+U+rVV10", "program": "our DFT code", "energy_above_hull_meV_per_atom": 29, "magnetic_order": "ferrimagnetic"}, "run_times": {"this_property": ["Our DFT code, r²SCAN+U+rVV10 single point with density of states, 2 runs (24 atoms, 48 k-points, 405-point k-mesh for the density of states, spin-polarised): 6.2 to 8.4 min each on 16 vCPUs (Intel Xeon).", "Of these, the runs added for the analysis of the shells (methods run: r²SCAN+U+rVV10) used 1.7 vCPU-hours.", "Of these, the runs added for the analysis of the band edges (methods run: r²SCAN+U+rVV10) used 2.3 vCPU-hours.", "A calculation may also rest on runs that weren't added for it."]}}